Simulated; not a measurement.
{"property": "hyperfine couplings of a paramagnetic defect, as ESR and ENDOR would see them", "host": "monoclinic HfO₂", "formula": "HfO2", "defect": "F on a site of O next to an interstitial H", "symbol": "F_O–H_i", "charge": -1, "spin_S": "1/2", "lies_on": "site 2 of O's 2 kinds (3 Hf at a mean 2.08 Å in the crystal)", "method": "Every coupling is calculated by DFT, and not measured, in the plane-wave PAW program VASP 6.6.1 (a patched build), with the tensors as in Szász, Hornos, Marsman and Gali (Phys. Rev. B 88, 075202). Each is under its method's name: the screened hybrid HSE06; DD-PBE0, an unscreened hybrid with a share of 1/ε∞ = 0.22 of exact exchange (with ε∞ from r²SCAN in our DFT code); the meta-GGA r²SCAN; or the GGA PBEsol. With less exact exchange a trapped carrier tends to spread further. The cell has 144 sites, on r²SCAN's lattice from our DFT code, with the Γ point alone, a cutoff of 400 eV and the PAW files F, H, Hf_sv and O. The starting structure and the spin came from an earlier search over sites, shapes and spins, in r²SCAN and HSE06 in our DFT code. HSE06 relaxed it at that spin, aiming at forces under 0.05 eV/Å. Each method was then made self-consistent at that one structure and spin, from HSE06's orbitals. The contact term includes VASP's perturbative term for the core's polarisation at F and O, which VASP finds with a GGA's potential in every method. It leaves out the frozen core's polarisation at Hf. No quadrupole coupling is given for Hf, as the field gradient there depends too much on the PAW file or on spin–orbit coupling. The calculation is scalar-relativistic, with no spin–orbit coupling, and so has no g shift and no orbital term. It has no vibrations either. Nuclear spins, moments and abundances are from EasySpin's table, after Stone (IAEA INDC(NDS)-0658 and 0650).", "lab_check": "Couplings of a host's own d metal, or of a guest like it, with spin in its d shell are hardly checked, and may be as poor as those of other transition metals. For transition-metal guests' own nuclei, the method missed its check against 28 measured couplings: HSE06's median error in a coupling's size was 39%, with 8 within 30%. DD-PBE0's was 39%, r²SCAN's 51% and PBEsol's 48%. Even the 16 d³ and d⁵ ions of V to Fe, which have little orbital moment, were all too small in size in HSE06, by 30 to 57%. The 5 d⁷ and d⁸ ions of Co, Ni and Cu, whose orbital term is left out, were all too large, by 15 to 216%. For nuclei other than transition-metal guests' own, the method passed its check against 73 measured couplings of 45 centres: HSE06's median error in a coupling's size was 7%, with 65 within 30%. DD-PBE0's was 7%, r²SCAN's 10% and PBEsol's 19%. HSE06's median error in 16 measured quadrupole couplings' sizes was 8%, and 58 of 71 centres had the point group of their source's model. Signs weren't checked, and many of the measured values were read from abstracts or from others' tables. Another 8 measured centres have no finished calculation.", "known_error": "In tests in HSE06 on a few centres, the largest coupling of the atom with the most spin changed by up to 7% in a cell twice as large (5 centres, in SiC, AlN, Si₃N₄ and HfO₂), by up to 3% with a higher cutoff and finer grids (9 centres), and by under 1% when relaxed further (10). In the first two of those tests, weaker couplings changed by up to 11% and 6%. All of those were at the Γ point. For five more centres in smaller cells of InGaZnO₄, In₂O₃ and ZnO, three of them at a mean-value point, the higher cutoff and finer grids changed none by over 4%. In narrower gaps the spin reaches further, and the errors are larger: for Se⁺ in Si, in PBEsol, 512 sites on a mesh changed the nearest Si's coupling by about 20%, and a weaker one by over a factor of two. Each PAW file was tested on a few small radicals or free ions, against all-electron X2C in PySCF in the same functional, with the coupling's operator by our own code. Each isotope below has VASP's error in a for the worst test with s-like spin, and for the worst with pure p or d spin, whose a comes from polarisation alone, where there was such a test. Those errors are percentages of the all-electron HSE06 value, and a positive one lies on the side away from zero. With p or d spin, much of r²SCAN's and PBEsol's difference from HSE06 in a is this error in the core's treatment, so b and the atoms' spins compare the functionals more fairly. The field gradients weren't tested in that way. Quadrupole couplings of B, Zn, Ga, Ge and In may be somewhat off. Searching 61 defects again, with three times the random moves, found a lower state at 7 of their 183 stable charges (4%).", "definitions": "Couplings are for H = S·A·I, with the state's whole spin S, and include the sign of the isotope's magnetic moment. The isotropic part a is the contact term. The axial part b is half of the dipolar principal value of largest size, so an axial tensor has a + 2b along its axis and a − b across it. At g = 2, 28.0 MHz splits a line by 1 mT. Vzz is the electric field gradient's principal value of largest size, and η is |Vxx − Vyy|/|Vzz|. In the methods other than HSE06, b and Vzz are from the principal values whose axes lie nearest to HSE06's. An atom's spin is the net spin, in electrons, of all the space that is nearer to it than to any other atom, so a vacancy's is shared among its neighbours. The parts by angular momentum are those within its PAW sphere, which misses much of a diffuse orbital and can take in some of a neighbour's. Places are in Å from the defect's middle. They and the axes are in the Cartesian frame of the primitive cell below. A small v is a vacancy.", "notes": ["In the search this charge was never the lowest, at any Fermi level in the gap, so it would be seen only out of equilibrium, as after light or irradiation.", "Spin lies in the d shell of Hf. Except in high-spin d⁵ and octahedral d³, the missing orbital term can change its couplings by up to a factor of three, or even their sign."], "structure_in_HSE06": {"in_words": "One F lies 0.50 Å from a 3-fold site of O, with 1 H at 2.14 Å, 3 Hf at 2.18 to 2.27 Å and 6 O at 2.51 to 2.74 Å. One H lies between the sites, with 2 Hf at 2.00 to 2.05 Å, 1 F at 2.14 Å and 3 O at 2.20 to 2.25 Å. Those two atoms are 2.14 Å apart.", "atoms_as_element_x_y_z_spin": ["F 0.65 -0.40 -0.75 0.01", "H -0.65 0.40 0.75 0.00", "Hf -0.86 -1.55 0.34 0.00", "Hf -1.23 0.55 2.71 0.00", "Hf 2.24 1.01 -0.22 0.24", "O -2.59 -0.54 1.21 0.00", "O -0.21 -1.17 2.30 0.00", "O -1.97 2.10 1.40 0.00", "Hf -0.38 0.62 -2.50 0.00", "O 0.80 -0.88 -3.21 0.00", "O 1.34 1.65 -2.09 0.01", "O -1.83 -0.50 -1.42 0.00", "Hf -2.99 0.99 -0.22 0.00", "O 0.86 -2.68 0.52 0.00", "O 0.93 2.50 0.47 0.01", "O 3.19 -0.52 -1.48 0.03", "O -1.42 2.11 -1.22 0.00", "O 2.54 -0.50 1.23 0.08", "O 0.48 1.62 3.05 0.00", "Hf 4.26 -1.50 0.21 0.20"]}, "spin_on_all_atoms_by_element": {"HSE06": {"F": 0.01, "H": 0.0, "Hf": 0.63, "O": 0.36}, "DD-PBE0": {"F": 0.01, "H": 0.0, "Hf": 0.63, "O": 0.36}, "r²SCAN": {"F": 0.01, "H": 0.0, "Hf": 0.64, "O": 0.36}, "PBEsol": {"F": 0.01, "H": 0.0, "Hf": 0.63, "O": 0.36}}, "isotopes": {"¹⁹F": {"I": "1/2", "γ/2π_MHz/T": 40.078, "natural_abundance_percent": 100.0, "tests_on_radicals": {"with s-like spin": {"all_electron_a_in_HSE06_MHz": 999, "VASP's_error_percent": {"HSE06": -1, "r²SCAN": 7, "PBEsol": 0}}, "with pure p spin": {"all_electron_a_in_HSE06_MHz": 153, "VASP's_error_percent": {"HSE06": 32, "r²SCAN": 205, "PBEsol": 59}}, "VASP's_error_in_b_in_HSE06_percent": 1}}, "¹H": {"I": "1/2", "γ/2π_MHz/T": 42.577, "natural_abundance_percent": 99.9885, "tests_on_radicals": {"with s-like spin": {"all_electron_a_in_HSE06_MHz": 1440, "VASP's_error_percent": {"HSE06": 0, "r²SCAN": 1, "PBEsol": 0}}}}, "¹⁷⁷Hf": {"I": "7/2", "γ/2π_MHz/T": 1.728, "Q_barn": 3.37, "natural_abundance_percent": 18.6, "tests_on_radicals": {"with pure d spin": "none", "with s-like spin": {"all_electron_a_in_HSE06_MHz": 511, "VASP's_error_percent": {"HSE06": 10, "r²SCAN": 10, "PBEsol": 12}}, "VASP's_error_in_b_in_HSE06_percent": -7}}, "¹⁷O": {"I": "5/2", "γ/2π_MHz/T": -5.774, "Q_barn": -0.0256, "natural_abundance_percent": 0.038, "tests_on_radicals": {"with s-like spin": {"all_electron_a_in_HSE06_MHz": -275, "VASP's_error_percent": {"HSE06": 3, "r²SCAN": 15, "PBEsol": 6}}, "with pure p spin": {"all_electron_a_in_HSE06_MHz": -58.8, "VASP's_error_percent": {"HSE06": 5, "r²SCAN": 69, "PBEsol": 19}}, "VASP's_error_in_b_in_HSE06_percent": 2}}}, "about_the_shells": "No symmetry was imposed on the runs. The approximate point group has those of the crystal's operations that keep the nearby atoms within 0.07 Å (0.2 Å in a flexible network, if its bonds match), and the main spins and their couplings within 15%, in HSE06 or on a mesh if one was run. Spins and tensors are averaged over it, since the supercell and its k-point often have less symmetry than the defect. Where they split like nuclei by more than that, the group found is too low. A shell is the nuclei of one element that lie about as far from the defect's middle and whose principal values match within about 5% of the largest, by symmetry or by chance. Its values are their mean, and its place, neighbours and axis are those of one of them. Only the defect's own atoms, those with the most spin and the most strongly coupled are given, and none that lies nearly as close to the defect's image in the next cell. The values are for one frozen structure, whose spin can be gathered on fewer atoms than ESR finds. A real centre that hops or tunnels between like distortions shows their average, and one on another of the host's sites may differ.", "approximate_point_group": "C1", "shells": [{"nucleus": "¹⁹F", "count": 1, "role": "the defect's own", "place_Å": "0.65 -0.40 -0.75", "from_the_nearest_atom_with_the_most_spin_Å": 2.19, "neighbours": "1 H at 2.14 Å and 3 Hf at 2.18 to 2.27 Å", "spin_on_each_atom": {"HSE06": 0.007, "DD-PBE0": 0.007, "r²SCAN": 0.007, "PBEsol": 0.007}, "spin_in_its_sphere_in_HSE06": {"p": 0.001}, "isotropic_a_MHz": {"HSE06": 13.2, "DD-PBE0": 13.5, "r²SCAN": 17.7, "PBEsol": 15.8}, "core's_part_of_a_in_HSE06_MHz": -1.88, "axial_b_MHz": {"HSE06": 4.91, "DD-PBE0": 4.93, "r²SCAN": 5.08, "PBEsol": 5.04}, "principal_values_in_HSE06_MHz": [23.0, 8.93, 7.59], "axis_of_b_in_HSE06": "-0.56 0.79 0.24"}, {"nucleus": "¹H", "count": 1, "role": "the defect's own", "place_Å": "-0.65 0.40 0.75", "from_the_nearest_atom_with_the_most_spin_Å": 3.11, "neighbours": "2 Hf at 2.00 to 2.05 Å, 1 F at 2.14 Å and 3 O at 2.20 to 2.25 Å", "spin_on_each_atom": {"HSE06": 0.001, "DD-PBE0": 0.001, "r²SCAN": 0.001, "PBEsol": 0.001}, "isotropic_a_MHz": {"HSE06": -0.26, "DD-PBE0": -0.26, "r²SCAN": -0.35, "PBEsol": -0.32}, "axial_b_MHz": {"HSE06": 0.94, "DD-PBE0": 0.92, "r²SCAN": 0.88, "PBEsol": 0.78}, "principal_values_in_HSE06_MHz": [1.61, -1.34, -1.06], "axis_of_b_in_HSE06": "0.97 0.09 -0.24"}, {"nucleus": "¹⁷⁷Hf", "count": 1, "place_Å": "1.64 3.16 2.36", "from_the_nearest_atom_with_the_most_spin_Å": 3.41, "neighbours": "7 O at 2.05 to 2.26 Å", "spin_on_each_atom": {"HSE06": 0.015, "DD-PBE0": 0.015, "r²SCAN": 0.018, "PBEsol": 0.021}, "spin_in_its_sphere_in_HSE06": {"s": 0.001, "d": 0.014}, "isotropic_a_MHz": {"HSE06": 25.7, "DD-PBE0": 26.1, "r²SCAN": 22.9, "PBEsol": 25.8}, "axial_b_MHz": {"HSE06": -0.57, "DD-PBE0": -0.58, "r²SCAN": -0.55, "PBEsol": -0.7}, "principal_values_in_HSE06_MHz": [26.7, 25.8, 24.5], "axis_of_b_in_HSE06": "0.58 -0.04 0.81"}, {"nucleus": "¹⁷⁷Hf", "count": 1, "place_Å": "4.26 -1.50 0.21", "from_the_nearest_atom_with_the_most_spin_Å": 3.25, "neighbours": "7 O at 2.07 to 2.30 Å", "spin_on_each_atom": {"HSE06": 0.205, "DD-PBE0": 0.203, "r²SCAN": 0.194, "PBEsol": 0.175}, "spin_in_its_sphere_in_HSE06": {"s": 0.001, "p": 0.003, "d": 0.174}, "isotropic_a_MHz": {"HSE06": -13.7, "DD-PBE0": -12.2, "r²SCAN": -18.8}, "axial_b_MHz": {"HSE06": 5.74, "DD-PBE0": 5.87, "r²SCAN": 4.59, "PBEsol": 5.37}, "principal_values_in_HSE06_MHz": [-21.8, -17.1, -2.27], "axis_of_b_in_HSE06": "-0.09 0.99 0.11"}, {"nucleus": "¹⁷⁷Hf", "count": 1, "place_Å": "1.64 -2.05 2.41", "from_the_nearest_atom_with_the_most_spin_Å": 4.08, "neighbours": "7 O at 2.05 to 2.22 Å", "spin_on_each_atom": {"HSE06": 0.022, "DD-PBE0": 0.022, "r²SCAN": 0.025, "PBEsol": 0.028}, "spin_in_its_sphere_in_HSE06": {"s": 0.001, "d": 0.021}, "isotropic_a_MHz": {"HSE06": 20.5, "DD-PBE0": 20.9, "r²SCAN": 18.1, "PBEsol": 21.9}, "axial_b_MHz": {"HSE06": -0.83, "DD-PBE0": -0.85, "r²SCAN": -0.82, "PBEsol": -0.97}, "principal_values_in_HSE06_MHz": [21.8, 20.9, 18.9], "axis_of_b_in_HSE06": "-0.32 0.51 0.79"}, {"nucleus": "¹⁷⁷Hf", "count": 1, "role": "the one with the most spin in HSE06", "place_Å": "2.24 1.01 -0.22", "neighbours": "6 O at 2.10 to 2.20 Å and 1 F at 2.19 Å", "spin_on_each_atom": {"HSE06": 0.24, "DD-PBE0": 0.236, "r²SCAN": 0.227, "PBEsol": 0.196}, "spin_in_its_sphere_in_HSE06": {"s": 0.002, "p": 0.003, "d": 0.204}, "isotropic_a_MHz": {"HSE06": -8.48, "DD-PBE0": -6.81, "r²SCAN": -14.4}, "axial_b_MHz": {"HSE06": 6.82, "DD-PBE0": 6.94, "r²SCAN": 5.34, "PBEsol": 6.3}, "principal_values_in_HSE06_MHz": [-16.7, -13.9, 5.15], "axis_of_b_in_HSE06": "0.95 -0.26 0.15"}, {"nucleus": "¹⁷O", "count": 1, "place_Å": "2.54 -0.50 1.23", "from_the_nearest_atom_with_the_most_spin_Å": 2.12, "neighbours": "4 Hf at 2.12 to 2.28 Å", "spin_on_each_atom": {"HSE06": 0.082, "DD-PBE0": 0.082, "r²SCAN": 0.078, "PBEsol": 0.071}, "spin_in_its_sphere_in_HSE06": {"s": 0.001, "p": 0.017}, "isotropic_a_MHz": {"HSE06": -4.98, "DD-PBE0": -4.9, "r²SCAN": -9.77, "PBEsol": -1.93}, "core's_part_of_a_in_HSE06_MHz": 3.29, "axial_b_MHz": {"HSE06": -5.77, "DD-PBE0": -5.76, "r²SCAN": -5.68, "PBEsol": -4.84}, "principal_values_in_HSE06_MHz": [-16.5, 1.19, 0.39], "axis_of_b_in_HSE06": "0.81 0.52 -0.28", "quadrupole_coupling_eQVzz/h_MHz": {"HSE06": 0.49, "DD-PBE0": 0.49, "r²SCAN": 0.52, "PBEsol": 0.53}, "η_in_HSE06": 0.73}, {"nucleus": "¹⁷O", "count": 1, "place_Å": "5.56 -0.12 -0.62", "from_the_nearest_atom_with_the_most_spin_Å": 3.53, "neighbours": "3 Hf at 2.01 to 2.11 Å", "spin_on_each_atom": {"HSE06": 0.059, "DD-PBE0": 0.059, "r²SCAN": 0.055, "PBEsol": 0.051}, "spin_in_its_sphere_in_HSE06": {"s": 0.001, "p": 0.013}, "isotropic_a_MHz": {"HSE06": -6.68, "DD-PBE0": -6.62, "r²SCAN": -9.52, "PBEsol": -3.99}, "core's_part_of_a_in_HSE06_MHz": 2.33, "axial_b_MHz": {"HSE06": -3.65, "DD-PBE0": -3.65, "r²SCAN": -3.61, "PBEsol": -2.84}, "principal_values_in_HSE06_MHz": [-14.0, -3.13, -2.94], "axis_of_b_in_HSE06": "-0.58 0.67 0.46", "quadrupole_coupling_eQVzz/h_MHz": {"HSE06": 1.12, "DD-PBE0": 1.07, "r²SCAN": 0.85, "PBEsol": 0.7}, "η_in_HSE06": 0.63}], "agreement_between_methods": {"about": "Each is against HSE06. The overlap is 1 − Σ|s − s′|/Σ(|s| + |s′|) over all atoms, and is 1 where their spins are the same. The counts and the mean are over the shells above that have a principal value of 5 MHz or more in HSE06, and the mean is of the changes' sizes, in the principal value whose axis lies nearest to that of HSE06's largest. DD-PBE0 has nearly HSE06's share of exact exchange in this host, so their agreement is little test.", "DD-PBE0": {"overlap_of_the_atoms'_spins": 0.99, "shells_with_the_same_sign_of_a": "7 of 7", "same_strongest_shell": true, "mean_change_in_the_largest_principal_value_percent": 3}, "r²SCAN": {"overlap_of_the_atoms'_spins": 0.96, "shells_with_the_same_sign_of_a": "7 of 7", "same_strongest_shell": false, "mean_change_in_the_largest_principal_value_percent": 19}, "PBEsol": {"overlap_of_the_atoms'_spins": 0.89, "shells_with_the_same_sign_of_a": "6 of 7", "same_strongest_shell": true, "mean_change_in_the_largest_principal_value_percent": 28}}, "host_crystal": {"space_group": "P2_1/c", "primitive_cell_Å": ["5.1136 0.0000 -0.0068", "0.0000 5.1816 0.0000", "-0.8647 0.0000 5.2237"], "supercell_matrix": [[-1, 2, -1], [1, 2, 1], [2, -1, -1]], "nearest_image_Å": 12.4}, "run_times": ["a rough start in PBEsol or PBEsol+U, an HSE06 relaxation, and the couplings in HSE06 and then in the three other methods, in VASP (145 atoms): 8,212 s on 16 vCPUs (Intel Xeon)."]}